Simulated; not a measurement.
{"material": "amorphous SiO₂/largely crystalline HfO₂ with an oxide layer of 75% P and 25% La", "family": "dipole layers between amorphous silica and largely crystalline hafnia", "design": {"dopant": "La", "codopant": "P", "share": 75}, "added_cations_1e14_per_cm2": {"La": 1.81, "P": 5.44}, "method": "Learned potentials made this structure. NEP89 quenched the two films, and PET-MAD relaxed them, and then, with every mass set to 25 u, melted the middle of the stack at 5000 K, held it at 3200 K for 4.5 ps, cooled it to 1400 K in 9 ps and then to 100 K, and relaxed it. r²SCAN at 500 eV (PAW, Γ point, dipole correction) then relaxed it for up to 12 steps, towards 0.12 eV/Å. Atoms tagged 0 stayed where the potentials put them, and those tagged 2 moved as one body. The undoped stacks' and crystalline oxides' values were calculated beforehand in the DFT code, with the same PAW files. A threshold shift is the vacuum step of a blank, which is the same stack with a layer of HfO₂, less this stack's. In trials with P alone, no chain of bonds joined the silica to the hafnia in 3 of 16 cells. The shift of such a cell is that of two separate faces with the oxide between them, and not of a bonded gate stack.", "check_against_measurements": "This method missed its check: for six elements, differences between mean shifts were 0.32 V off, where 0.25 was allowed and predicting no change gives 0.44. That supports a large change's direction, and not its size. The other quantities are unchecked. No measured shift was compared for P.", "limits": "There is no silicon channel, gate metal or fixed charge, and the layer was put at the interface by hand. The potentials have no explicit long-range electrostatics. PET-MAD's energies favour large dipoles more than r²SCAN's do, so it probably exaggerates differences between layers. The slab's free faces can set its gap. The melt's height is fixed by an assumed volume for each oxide, which the added thickness mostly repeats.", "note": "This is one small glass. Its step scatters from glass to glass by 0.6 to 1.2 V, depending on the layer, so only the mean of many is a prediction. A state's shares are as the DFT code divides it among the atoms, and another division would give other shares.", "zero_of_the_shifts": "The blank only adds HfO₂ to HfO₂, which should shift nothing, yet its vacuum step lies 0.26 ± 0.05 V from that of the stack with no layer, for an unknown cause. So the zero of these shifts is unsure by about that much, and those from the blank were mostly more negative than the measured ones.", "threshold_shift_of_all_cells_V": {"mean": -0.51, "standard_error": 0.103, "cells": 127, "mean_from_the_stack_with_no_layer": -0.246}, "r2SCAN": {"vacuum_step_hafnia_less_silica_eV": -0.672, "slab_gap_eV": 4.396, "highest_filled_state_shares": {"Si": 0.0, "O": 0.96, "Hf": 0.01, "P": 0.03, "La": 0.0}, "lowest_empty_state_shares": {"Si": 0.0, "O": 0.39, "Hf": 0.61, "P": 0.0, "La": 0.0}, "threshold_shift_V": -0.954, "largest_force_left_eV_per_angstrom": 0.099, "dopants": {"La": {"effective_coordination_number": 4.98, "oxygen_bond_angstrom": 2.364, "share_of_its_oxygens_on_Si": 0.0, "share_of_its_oxygens_on_Hf": 0.64}, "P": {"effective_coordination_number": 3.91, "oxygen_bond_angstrom": 1.535, "share_of_its_oxygens_on_Si": 0.0, "share_of_its_oxygens_on_Hf": 0.74}}, "Si_O_Si_bridges": 48, "oxygens_on_one_Si": 0, "O_O_bonds": 0}, "structure_from_the_learned_potentials": {"cell_angstrom": [10.5, 10.5, 30.0], "elements": "Si Si O O Si O O Si O Si Si Si O O O O Si Si O O O O Si O O O O O Si O Si O O O O O Si O Si O Si O O O O O O O O O Si O Si Si Si Si O Si O O O O O Si Si O O O O O O Si O O O O O O Hf O O O O O Hf O O Hf O Hf O O Hf O O O Hf Hf O Hf Hf O O Hf O O O O Hf Hf O Hf Hf Hf O O O O Hf O O O O O O O Hf O Hf Hf O O Hf O O O O Hf Hf Hf O Hf O O O O O P O P O O O O O P O La O O O O O P O P O La P O", "tags": "10011110111001011101001010100101101010011100011111101000111000010011101011221221211222222111112112122221121222212121111222111111212221212121112211111111111111111111111111", "positions_angstrom": [[7.205, 4.219, 12.0], [10.06, 7.42, 6.188], [2.42, 7.739, 7.327], [3.651, 8.215, 9.692], [10.289, 0.869, 12.391], [0.585, 3.464, 9.304], [6.13, 5.905, 9.763], [6.4, 3.985, 6.735], [5.436, 10.426, 10.38], [2.382, 1.484, 11.83], [7.534, 1.304, 12.406], [7.18, 6.887, 5.882], [9.618, 8.591, 7.24], [3.893, 1.131, 12.243], [2.889, 2.609, 8.251], [0.666, 9.201, 9.497], [0.607, 3.401, 10.911], [7.443, 4.998, 9.354], [6.654, 5.325, 5.792], [7.49, 3.801, 10.458], [2.307, 5.9, 5.531], [6.117, 7.909, 5.151], [4.941, 5.37, 10.784], [0.992, 3.598, 6.725], [4.172, 4.257, 9.894], [8.722, 7.001, 5.322], [9.93, 7.428, 11.309], [6.251, 1.048, 8.298], [8.091, 9.01, 7.605], [3.944, 6.448, 11.425], [3.432, 8.661, 8.177], [2.03, 0.676, 10.465], [1.302, 1.04, 12.984], [0.709, 1.144, 8.172], [5.688, 4.762, 12.101], [4.889, 4.062, 7.304], [9.427, 5.913, 11.133], [2.571, 5.163, 8.005], [4.986, 8.916, 5.776], [1.892, 8.216, 11.626], [1.507, 0.036, 9.063], [10.242, 9.893, 11.762], [0.806, 8.001, 5.284], [0.138, 6.085, 6.949], [6.625, 2.439, 6.154], [6.301, 0.309, 12.842], [7.658, 1.086, 10.779], [8.23, 5.526, 12.244], [10.143, 2.18, 11.402], [8.796, 5.848, 9.636], [3.452, 7.972, 11.282], [2.778, 10.134, 8.169], [0.457, 8.663, 11.029], [1.266, 2.675, 8.06], [3.678, 4.028, 8.371], [6.469, 0.862, 6.674], [0.111, 4.853, 11.406], [4.981, 10.464, 11.931], [7.316, 2.858, 12.84], [7.447, 4.266, 7.934], [7.717, 10.283, 6.618], [4.834, 8.659, 7.383], [3.55, 8.438, 5.09], [6.815, 0.292, 9.623], [1.484, 5.181, 6.779], [7.299, 7.582, 7.368], [2.086, 3.059, 11.522], [7.75, 9.544, 9.113], [8.885, 0.887, 13.21], [5.354, 0.035, 5.749], [4.407, 8.975, 12.143], [2.321, 7.546, 5.712], [5.536, 6.2, 16.102], [10.32, 4.277, 21.107], [3.658, 4.342, 24.859], [6.104, 7.836, 24.907], [10.488, 10.226, 19.772], [6.424, 6.084, 23.095], [7.54, 0.836, 23.375], [0.106, 2.215, 19.552], [3.703, 6.081, 22.899], [1.509, 3.712, 17.537], [2.552, 7.823, 21.18], [8.957, 9.584, 22.898], [7.541, 4.335, 23.381], [8.911, 7.836, 24.856], [3.657, 0.837, 24.85], [2.292, 7.833, 23.376], [6.099, 0.832, 24.9], [9.222, 6.057, 20.801], [5.008, 7.934, 20.558], [2.876, 2.731, 19.186], [8.885, 9.414, 20.84], [7.695, 7.796, 21.281], [8.905, 0.838, 24.851], [7.739, 4.292, 21.291], [3.915, 5.957, 17.266], [10.205, 6.084, 24.484], [2.671, 5.89, 19.031], [2.292, 4.335, 23.381], [4.957, 9.582, 24.478], [6.422, 2.586, 23.092], [1.177, 9.585, 23.097], [6.514, 4.338, 19.448], [7.824, 5.801, 15.27], [6.103, 4.331, 24.91], [7.913, 2.837, 19.258], [8.951, 2.589, 22.898], [4.954, 6.083, 24.486], [2.289, 0.836, 23.379], [3.702, 2.592, 22.9], [3.888, 6.091, 20.719], [7.544, 7.834, 23.38], [6.899, 1.023, 19.127], [1.173, 6.084, 23.089], [2.744, 0.853, 21.275], [2.47, 4.46, 21.214], [10.169, 7.849, 20.791], [9.047, 2.748, 20.868], [8.909, 4.342, 24.856], [3.705, 9.582, 22.894], [1.172, 2.585, 23.089], [2.869, 9.613, 18.825], [5.502, 2.544, 19.212], [10.426, 8.39, 17.017], [2.765, 5.662, 15.551], [4.146, 2.359, 20.747], [9.519, 8.776, 14.656], [10.204, 9.583, 24.486], [6.584, 7.694, 19.249], [0.854, 7.832, 24.906], [0.848, 0.836, 24.908], [4.954, 2.584, 24.485], [8.065, 0.884, 21.147], [0.852, 4.332, 24.907], [0.024, 5.8, 19.184], [3.661, 7.835, 24.849], [3.724, 9.597, 20.706], [10.203, 2.585, 24.483], [1.236, 4.268, 19.599], [5.402, 8.661, 17.782], [2.552, 10.256, 16.932], [6.428, 9.583, 23.087], [8.951, 6.086, 22.898], [1.261, 9.754, 15.414], [6.578, 9.214, 15.563], [6.983, 4.591, 17.385], [10.324, 0.881, 18.725], [4.002, 3.958, 17.283], [7.009, 5.876, 16.576], [7.728, 6.032, 19.533], [5.221, 0.505, 20.493], [7.507, 9.488, 19.371], [5.012, 4.347, 20.909], [0.961, 7.318, 14.964], [2.538, 7.135, 15.198], [5.21, 6.01, 18.929], [7.535, 7.776, 14.224], [6.227, 0.476, 17.325], [7.472, 7.121, 17.334], [3.078, 1.726, 16.842], [2.79, 7.778, 16.667], [4.317, 10.052, 16.024], [2.857, 3.001, 17.619], [3.347, 7.716, 14.125], [0.224, 8.624, 15.557], [0.866, 0.719, 17.663], [1.118, 7.849, 18.999], [5.66, 9.702, 16.675], [8.914, 0.853, 18.211]]}, "structure_after_r2SCAN": {"cell_angstrom": [10.5, 10.5, 30.0], "elements": "Si Si O O Si O O Si O Si Si Si O O O O Si Si O O O O Si O O O O O Si O Si O O O O O Si O Si O Si O O O O O O O O O Si O Si Si Si Si O Si O O O O O Si Si O O O O O O Si O O O O O O Hf O O O O O Hf O O Hf O Hf O O Hf O O O Hf Hf O Hf Hf O O Hf O O O O Hf Hf O Hf Hf Hf O O O O Hf O O O O O O O Hf O Hf Hf O O Hf O O O O Hf Hf Hf O Hf O O O O O P O P O O O O O P O La O O O O O P O P O La P O", "tags": "10011110111001011101001010100101101010011100011111101000111000010011101011221221211222222111112112122221121222212121111222111111212221212121112211111111111111111111111111", "positions_angstrom": [[7.18, 4.124, 12.027], [10.06, 7.42, 6.188], [2.42, 7.739, 7.327], [3.664, 8.168, 9.672], [10.244, 0.81, 12.375], [0.615, 3.453, 9.326], [6.132, 5.889, 9.753], [6.4, 3.985, 6.735], [5.398, 10.342, 10.385], [2.348, 1.399, 11.853], [7.491, 1.197, 12.429], [7.18, 6.887, 5.882], [9.618, 8.591, 7.24], [3.85, 1.009, 12.26], [2.889, 2.609, 8.251], [0.625, 9.186, 9.428], [0.616, 3.349, 10.939], [7.43, 4.939, 9.382], [6.654, 5.325, 5.792], [7.365, 3.727, 10.46], [2.307, 5.9, 5.531], [6.117, 7.909, 5.151], [4.947, 5.348, 10.764], [0.992, 3.598, 6.725], [4.177, 4.229, 9.894], [8.722, 7.001, 5.322], [9.942, 7.364, 11.225], [6.251, 1.048, 8.298], [8.091, 9.01, 7.605], [3.947, 6.416, 11.41], [3.432, 8.661, 8.177], [2.01, 0.622, 10.464], [1.253, 0.944, 12.983], [0.709, 1.144, 8.172], [5.7, 4.814, 12.122], [4.889, 4.062, 7.304], [9.44, 5.844, 11.177], [2.571, 5.163, 8.005], [4.986, 8.916, 5.776], [1.861, 8.253, 11.527], [1.489, 0.02, 9.054], [10.175, 9.863, 11.683], [0.806, 8.001, 5.284], [0.138, 6.085, 6.949], [6.625, 2.439, 6.154], [6.259, 0.213, 12.85], [7.617, 1.019, 10.795], [8.229, 5.403, 12.25], [10.128, 2.134, 11.394], [8.807, 5.72, 9.679], [3.401, 7.925, 11.253], [2.778, 10.134, 8.169], [0.403, 8.639, 10.961], [1.266, 2.675, 8.06], [3.678, 4.028, 8.371], [6.469, 0.862, 6.674], [0.134, 4.798, 11.456], [4.953, 10.365, 11.95], [7.224, 2.749, 12.827], [7.447, 4.266, 7.934], [7.717, 10.283, 6.618], [4.834, 8.659, 7.383], [3.55, 8.438, 5.09], [6.772, 0.252, 9.632], [1.484, 5.181, 6.779], [7.299, 7.582, 7.368], [2.087, 2.978, 11.545], [7.721, 9.521, 9.104], [8.861, 0.833, 13.212], [5.354, 0.035, 5.749], [4.383, 8.856, 12.184], [2.321, 7.546, 5.712], [4.498, 5.266, 15.641], [9.27, 3.434, 20.656], [2.619, 3.5, 24.421], [5.064, 6.994, 24.468], [9.377, 9.355, 19.26], [5.384, 5.242, 22.656], [6.501, -0.006, 22.936], [-0.98, 1.345, 19.11], [2.663, 5.239, 22.46], [0.419, 2.874, 17.075], [1.502, 6.982, 20.735], [7.918, 8.742, 22.459], [6.501, 3.493, 22.942], [7.872, 6.994, 24.417], [2.618, -0.005, 24.411], [1.252, 6.991, 22.938], [5.059, -0.011, 24.461], [8.155, 5.221, 20.352], [3.95, 7.102, 20.074], [1.798, 1.895, 18.72], [7.809, 8.566, 20.398], [6.636, 6.948, 20.836], [7.866, -0.004, 24.413], [6.697, 3.477, 20.851], [2.856, 5.109, 16.805], [9.166, 5.242, 24.045], [1.611, 5.043, 18.579], [1.252, 3.493, 22.942], [3.917, 8.74, 24.04], [5.383, 1.744, 22.654], [0.138, 8.742, 22.658], [5.463, 3.506, 19.03], [6.784, 4.832, 14.798], [5.063, 3.489, 24.472], [6.848, 2.006, 18.843], [7.911, 1.747, 22.46], [3.915, 5.24, 24.048], [1.249, -0.006, 22.941], [2.662, 1.75, 22.462], [2.832, 5.266, 20.27], [6.504, 6.992, 22.942], [5.818, 0.197, 18.729], [0.133, 5.241, 22.651], [1.673, 0.023, 20.834], [1.427, 3.581, 20.759], [9.101, 7.012, 20.349], [7.995, 1.911, 20.432], [7.87, 3.5, 24.418], [2.665, 8.74, 22.456], [0.132, 1.742, 22.651], [1.782, 8.794, 18.382], [4.426, 1.736, 18.813], [9.593, 7.702, 16.492], [1.746, 4.872, 15.033], [3.056, 1.556, 20.312], [8.481, 7.958, 14.201], [9.165, 8.741, 24.047], [5.512, 6.86, 18.76], [-0.186, 6.99, 24.468], [-0.192, -0.006, 24.47], [3.914, 1.742, 24.047], [7.009, 0.041, 20.711], [-0.187, 3.49, 24.468], [-1.048, 4.959, 18.74], [2.622, 6.993, 24.41], [2.654, 8.778, 20.259], [9.163, 1.743, 24.045], [0.168, 3.428, 19.146], [4.344, 7.805, 17.298], [1.412, 9.425, 16.481], [5.388, 8.741, 22.648], [7.912, 5.244, 22.46], [0.254, 9.045, 14.789], [5.525, 8.571, 15.168], [5.95, 3.695, 16.962], [9.208, 0.039, 18.247], [2.904, 3.117, 16.809], [5.974, 4.934, 16.099], [6.673, 5.215, 19.054], [4.142, -0.321, 20.071], [6.423, 8.649, 18.928], [3.962, 3.546, 20.486], [0.023, 6.597, 14.394], [1.581, 6.361, 14.727], [4.147, 5.165, 18.462], [6.404, 6.949, 13.99], [5.018, -0.305, 16.986], [6.431, 6.249, 16.766], [1.979, 0.882, 16.386], [1.749, 6.946, 16.224], [3.197, 9.234, 15.606], [1.764, 2.158, 17.156], [2.49, 6.966, 13.752], [-0.741, 7.888, 14.994], [-0.259, -0.077, 17.17], [0.06, 7.005, 18.564], [4.54, 8.931, 16.262], [7.795, 0.03, 17.747]]}, "run_times": ["melt and quench of 2 cells with the learned potential PET-MAD, 64 runs (170 atoms): 2,454 to 5,757 s each on 4 vCPUs (AMD EPYC, Intel Xeon).", "r²SCAN relaxation, 128 runs (170 atoms): 108 to 1,222 s each on 16 vCPUs (AMD EPYC, Intel Xeon).", "HSE06 single point, 4 runs (170 atoms): 408 to 921 s each on 16 vCPUs (AMD EPYC, Intel Xeon)."]}